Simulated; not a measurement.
{"formula": "Ba6Y3Cu6Co3O22", "space_group": "P2/m", "property": "magnetic ground state among collinear orders", "method": {"name": "r²SCAN+U (U = 3 eV on Cu and 2.3 eV on Co)", "program": "dft", "known_error": "On oxides and halides with a U in our tests, it told rightly whether a magnet has a net moment or is an antiferromagnet in 158 of 184, missed measured ordered moments by 0.3 μB on average, and gave an order to 10 of 11 that really have none. Its competing phases and elements may have used any of our builds. Put on one zero, their energies agreed within 0.13 meV per atom in nine of ten, but about one magnetic run in fifty ended in another state."}, "notes": ["The moments are spins alone, and a site's is that within a sphere whose radius is about 0.4 of its atom's shortest bond.", "A label such as Cu3 counts that element's sites, in the structure's order."], "caution": "Some of these results are doubtful; see the notes after them.", "structure": {"cell": {"a": 11.716, "b": 3.863, "c": 12.243, "beta": 108.59}, "sites": [["Ba", "2m", 0.1072, 0, 0.3146], ["Ba", "2m", 0.2307, 0, 0.6849], ["Ba", "2m", 0.4377, 0, 0.313], ["Y", "1a", 0, 0, 0], ["Y", "2m", 0.3318, 0, 0.9985], ["Cu", "2n", 0.1188, 0.5, 0.8571], ["Cu", "2n", 0.2129, 0.5, 0.1379], ["Cu", "2n", 0.4546, 0.5, 0.8623], ["Co", "1f", 0, 0.5, 0.5], ["Co", "2n", 0.319, 0.5, 0.4999], ["O", "2m", 0.1261, 0, 0.8782], ["O", "2m", 0.2072, 0, 0.1226], ["O", "2m", 0.3509, 0, 0.4999], ["O", "2m", 0.459, 0, 0.8778], ["O", "2n", 0.0421, 0.5, 0.1231], ["O", "2n", 0.0526, 0.5, 0.6578], ["O", "2n", 0.1553, 0.5, 0.5], ["O", "2n", 0.2906, 0.5, 0.3481], ["O", "2n", 0.2929, 0.5, 0.8761], ["O", "2n", 0.3737, 0.5, 0.1216], ["O", "2n", 0.3919, 0.5, 0.6517]], "relaxed_in": "r²SCAN+U (U = 3 eV on Cu and 2.3 eV on Co)", "starting_structure": "a calculated one from the Materials Project"}, "values": {"magnetic_order": "antiferromagnetic", "kind_of_order_is_decided_in_this_method": true, "net_moment_μB_per_formula_unit": 0.0, "site_moments_μB": {"Cu3": [0.58, -0.58], "Cu2": [0.58, -0.58], "Cu1": [0.59, -0.59], "Co1": [1.8, -1.8], "Co2": [2.29, -2.29], "O7": [0.19, -0.19], "O8": [0.16, -0.16], "O11": [0.16, -0.16], "O6": [0.04, -0.04]}, "list_of_orders": [{"order": "the ground state's order (spins opposed in all of the Cu3–Cu3 pairs at 3.35 Å, all of the Cu1–Cu2 pairs at 3.41 Å, none of the Co1–Co2 pairs at 3.73 Å, all of the Cu2–Cu3 pairs at 3.87 Å, all of the Cu3–Cu3 pairs at 3.87 Å, all of the Cu2–Cu2 pairs at 3.87 Å, all of the Cu1–Cu2 pairs at 3.90 Å and none of the Co1–Cu1 pairs at 4.07 Å)", "energy_meV_per_magnetic_atom": -39}, {"order": "spins opposed in all of the Cu3–Cu3 pairs at 3.35 Å, all of the Cu1–Cu2 pairs at 3.41 Å, none of the Co1–Co2 pairs at 3.73 Å, all of the Cu2–Cu3 pairs at 3.87 Å, all of the Cu3–Cu3 pairs at 3.87 Å, all of the Cu2–Cu2 pairs at 3.87 Å, all of the Cu1–Cu2 pairs at 3.90 Å and all of the Co1–Cu1 pairs at 4.07 Å", "energy_meV_per_magnetic_atom": -38}, {"order": "spins opposed in all of the Cu3–Cu3 pairs at 3.35 Å, all of the Cu1–Cu2 pairs at 3.41 Å, none of the Co1–Co2 pairs at 3.73 Å, all of the Cu2–Cu3 pairs at 3.87 Å, all of the Cu3–Cu3 pairs at 3.87 Å, all of the Cu2–Cu2 pairs at 3.87 Å, none of the Cu1–Cu2 pairs at 3.90 Å and all of the Co1–Cu1 pairs at 4.07 Å", "energy_meV_per_magnetic_atom": -30}, {"order": "spins opposed in all of the Cu3–Cu3 pairs at 3.35 Å, all of the Cu1–Cu2 pairs at 3.41 Å, all of the Co1–Co2 pairs at 3.73 Å, all of the Cu2–Cu3 pairs at 3.87 Å, all of the Cu3–Cu3 pairs at 3.87 Å, all of the Cu2–Cu2 pairs at 3.87 Å, all of the Cu1–Cu2 pairs at 3.90 Å and all of the Co1–Cu1 pairs at 4.07 Å", "energy_meV_per_magnetic_atom": -22}, {"order": "Co opposed to Cu (spins opposed in none of the Cu3–Cu3 pairs at 3.35 Å, none of the Cu1–Cu2 pairs at 3.41 Å, none of the Co1–Co2 pairs at 3.73 Å, none of the Cu2–Cu3 pairs at 3.87 Å, none of the Cu3–Cu3 pairs at 3.87 Å, none of the Cu2–Cu2 pairs at 3.87 Å, none of the Cu1–Cu2 pairs at 3.90 Å and all of the Co1–Cu1 pairs at 4.07 Å)", "energy_meV_per_magnetic_atom": -1.1}, {"order": "parallel spins", "energy_meV_per_magnetic_atom": 0}]}, "ground_state": {"method": "r²SCAN+U", "program": "dft", "energy_above_hull_meV_per_atom": 17}, "notes_on_the_results": {"notes": ["By their coarse meshes of k-points, the list's energies can be several meV off.", "The crystal's relaxation began in space group P-1 with 40 atoms in the primitive cell, and ended within 0.03 Å of the higher symmetry of space group P2/m.", "Spins are opposed in all of the Cu3–Cu3 pairs at 3.19 Å and in all of the Cu1–Cu2 pairs at 3.26 Å. The pairs that O bridges at over 140° are Co–O–Co at 3.74 Å (180°) and 3.86 Å (158°), half opposed; Cu–O–Cu at 3.86 Å (166 to 169°) and 3.91 Å (168 to 169°), all opposed; and Co–O–Cu at 4.14 Å (180°) and 4.21 Å (169°), 2/3 opposed.", "This is the lowest state found from 67 collinear starts. The list's distances and energies, per Cu or Co atom, are from rougher runs with fewer k-points, on the structure relaxed from parallel spins. With the two compared states relaxed and with the full k-points, this state lies 59 meV per Cu or Co atom below parallel spins. The list leaves out further states, from −30 up.", "By our own fit to the orders' energies, the couplings compete. So a non-collinear order, which this search leaves out, may be lower.", "The electrons with a U may settle in several states, and this is the lowest that a search found in this cell.", "The crystal comes out as a metal with its U, which suits insulators: a U favours moments, and an order of charges or orbitals that would open a gap can be missed."]}}